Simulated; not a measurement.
{"formula": "AgGaGeS4", "space_group": "P1", "property": "relaxed structure and formation energy", "method": {"name": "r²SCAN", "program": "dft", "known_error": "On compounds other than oxides and halides in our tests, it missed measured formation enthalpies by 0.06 eV per atom and volumes by 1.6% on average. Its competing phases and elements may have used any of our builds. Put on one zero, their energies agreed within 0.13 meV per atom in nine of ten, but about one magnetic run in fifty ended in another state."}, "notes": ["A learned potential took the relaxation's first steps, and DFT finished it. No distortion of lower symmetry was looked for, except any that an order of spins or orbitals brings, so the crystal may be unstable against one.", "The hull is built from a list of measured and predicted phases of these elements, in the same method. Most of those were relaxed by a learned potential and then loosely by DFT, which in a few left the potential's cell as it was.", "In our tests the cohesive energies of 22 transition metals missed by 0.4 eV per atom on average, and a compound carries its elements' errors in proportion.", "A label such as Ag1 counts that element's sites, in the structure's order.", "The relaxed crystal is itself among the listed phases, one from the Materials Project.", "r²SCAN puts Cu's and Ag's filled d levels too high, so such a compound's gap is typically 0.6 to 1.1 eV too narrow, and can close."], "values": {"formation_energy_eV_per_atom": -0.52, "energy_above_hull_meV_per_atom": 14, "cohesive_energy_eV_per_atom": 3.58, "band_gap_eV": 1.9, "gap_is_direct": true, "least_direct_gap_eV": 1.9, "density_g_per_cm3": 3.9, "volume_Å3_per_atom": 23.0, "magnetic_order": "none", "dimensions_of_bonding": 3, "is_polar": true, "nearest_neighbours_Å": {"Ge–S": 2.18, "Ga–S": 2.25, "Ag–S": 2.55}, "neighbours": {"Ag1 and Ag3": "4 S at 2.55 to 2.80 Å [AgS₄, with angles of 84 to 145°]", "Ag2": "4 S at 2.56 to 2.85 Å [AgS₄, with angles of 84 to 143°; 1 more S at 3.40 Å]", "Ga1, Ga2 and Ga3": "4 S at 2.25 to 2.32 Å [GaS₄ tetrahedron, angles 102 to 115°]", "Ge1, Ge2 and Ge3": "4 S at 2.18 to 2.26 Å [GeS₄ tetrahedron, angles 98 to 117°]", "S1, S3, S8, S9, S10 and S11": "1 Ge at 2.21 to 2.25 Å, 1 Ga at 2.27 to 2.32 Å and 1 Ag at 2.57 to 2.80 Å", "S2": "2 Ga at 2.28 and 2.31 Å (103° apart) and 2 Ag at 2.55 and 2.56 Å", "S4": "2 Ga at 2.25 Å (102° apart) and 1 Ag at 2.63 Å", "S5": "1 Ge at 2.18 Å and 1 Ga at 2.29 Å (Ge–S–Ga 102°)", "S6": "2 Ge at 2.23 and 2.24 Å (101° apart)", "S7": "1 Ge at 2.24 Å, 1 Ga at 2.31 Å (Ge–S–Ga 105°) and 2 Ag at 2.65 and 2.66 Å", "S12": "2 Ge at 2.25 and 2.26 Å (103° apart) and 1 Ag at 2.85 Å"}, "shortest_distances_of_other_pairs_Å": {"Ge–Ge": 3.44, "Ga–Ge": 3.47, "Ga–Ga": 3.49, "Ag–Ga": 3.59, "Ag–Ge": 3.62}, "lowest_mixture_of_other_formulas": [{"formula": "AgGaS2", "space_group": "I-42d", "share_of_atoms": 0.571, "formation_energy_eV_per_atom": -0.634, "structure_is_from": "the Materials Project"}, {"formula": "GeS2", "space_group": "P2_1/c", "share_of_atoms": 0.429, "formation_energy_eV_per_atom": -0.402, "structure_is_from": "the Materials Project"}], "energy_above_that_mixture_meV_per_atom": 14}, "measured": ["Measured on AgGaGeS4 (Fdd2): band gap 2.95 eV.", "Measured on AgGaGeS4 (Fdd2): band gap 2.8 eV.", "Measured on AgGaGeS4 (orthorhombic Fdd2): band gap 2.84 eV (300 K).", "Measured on AgGaGeS4 (Fdd2): density 3.97 g/cm³ (X-ray density, X-ray diffraction).", "Measured on AgGaGeS4 (orthorhombic, Fdd2): density 3.9726 g/cm³ (X-ray density)."], "structure": {"cell": {"a": 6.899, "b": 6.911, "c": 11.953, "alpha": 75.66, "beta": 82.72, "gamma": 61.04}, "sites": [["Ag", "1a", 0, 0, 0], ["Ag", "1a", 0.1475, 0.41, 0.5028], ["Ag", "1a", 0.4843, 0.6669, 0.6721], ["Ga", "1a", 0.0624, 0.5314, 0.815], ["Ga", "1a", 0.3152, 0.2921, 0.0853], ["Ga", "1a", 0.8299, 0.0218, 0.5853], ["Ge", "1a", 0.0685, 0.0313, 0.3056], ["Ge", "1a", 0.5555, 1.0084, 0.8563], ["Ge", "1a", 0.5685, 0.9964, 0.3509], ["S", "1a", 0.0012, 0.2461, 0.1299], ["S", "1a", 0.1302, 0.6721, 0.6268], ["S", "1a", 0.1995, 0.1545, 0.8178], ["S", "1a", 0.2187, 0.6043, 0.9428], ["S", "1a", 0.4198, 0.3404, 0.2461], ["S", "1a", 0.4258, 0.7774, 0.3336], ["S", "1a", 0.5178, 0.0176, 0.537], ["S", "1a", 0.6221, 0.9882, 0.0358], ["S", "1a", 0.6923, 0.6507, 0.8415], ["S", "1a", 0.72, 0.1944, 0.7369], ["S", "1a", 0.9111, 0.251, 0.4355], ["S", "1a", 0.9321, 0.788, 0.3175]], "relaxed_in": "r²SCAN", "before_relaxation": {"source": "a calculated one from the Materials Project", "space_group": "P1", "cell": {"a": 6.954, "b": 6.969, "c": 12.177, "alpha": 74.45, "beta": 82.4, "gamma": 60.89}, "sites": [["Ag", "1a", 0, 0, 0], ["Ag", "1a", 0.1618, 0.4189, 0.5011], ["Ag", "1a", 0.4918, 0.6714, 0.6702], ["Ga", "1a", 0.0715, 0.5227, 0.8147], ["Ga", "1a", 0.331, 0.2809, 0.081], ["Ga", "1a", 0.8369, 0.0259, 0.5838], ["Ge", "1a", 0.0862, 0.0216, 0.3086], ["Ge", "1a", 0.5674, 0.9989, 0.8561], ["Ge", "1a", 0.5795, 0.9955, 0.3514], ["S", "1a", 0.0208, 0.2284, 0.13], ["S", "1a", 0.1381, 0.6724, 0.628], ["S", "1a", 0.2086, 0.144, 0.8207], ["S", "1a", 0.2279, 0.5982, 0.9385], ["S", "1a", 0.4332, 0.3361, 0.2378], ["S", "1a", 0.4433, 0.7665, 0.3426], ["S", "1a", 0.5212, 0.0279, 0.5344], ["S", "1a", 0.6386, 0.9726, 0.0347], ["S", "1a", 0.7003, 0.6419, 0.8411], ["S", "1a", 0.7252, 0.1939, 0.7345], ["S", "1a", 0.9248, 0.2497, 0.4315], ["S", "1a", 0.9455, 0.7803, 0.3223]]}}, "notes_on_the_results": {"notes": ["Through its 4 S, Ag1 shares corners with 5 Ga and 3 Ge. Through its 4 S, Ag2 shares corners with 2 Ag (Ag–S–Ag 116 to 120°), 4 Ga and 4 Ge. Through its 4 S, Ag3 shares corners with 2 Ag (Ag–S–Ag 116 to 120°), 5 Ga and 3 Ge. Through its 4 S, Ga1 shares corners with 5 Ag, 2 Ga (Ga–S–Ga 102 to 103°) and 2 Ge. Through its 4 S, Ga2 shares corners with 3 Ag, 1 Ga (Ga–S–Ga 102°) and 3 Ge. Through its 4 S, Ga3 shares corners with 6 Ag, 1 Ga (Ga–S–Ga 103°) and 3 Ge. Through their 4 S, Ge1 and Ge3 each share corners with 3 Ag, 2 Ga and 2 Ge (Ge–S–Ge 101 to 103°). Through its 4 S, Ge2 shares corners with 4 Ag and 4 Ga.", "The formation energy is relative to fcc Ag, α-Ga, diamond Ge and orthorhombic S₈.", "Another structure of this formula, one from Alexandria in space group I-4, lies 14 meV per atom below the crystal. That structure has a formation energy of −0.535 eV per atom and 22.7 Å³ per atom, and is listed with 7 atoms in its primitive cell. On its own mesh of k-points, that structure's gap is 2.3 eV in r²SCAN.", "No moments survive from a start with parallel spins.", "The band gap is direct, at Γ."]}, "run_times": {"relaxation_and_ground_state": ["The learned potential PET-MAD, first guess at the structure, which DFT may not use (21 atoms): 11 s on 4 vCPUs (AMD EPYC).", "r²SCAN single point, 2 runs (21 atoms): 59 s (24 k-points, spin-polarised) and 2.2 min (108 k-points) on 4 vCPUs (Intel Xeon Platinum 8488C).", "r²SCAN relaxation (21 atoms, 24 k-points, 5 steps): 12 s on 16 vCPUs (AMD EPYC).", "r²SCAN single point with band energies, 2 runs (21 atoms, 24 k-points): 55 s (bands at 30 k-points) and 2.0 min (bands at 86 k-points) on 4 vCPUs (Intel Xeon).", "Together these used 28 vCPU-minutes."]}}